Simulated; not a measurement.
{"formula": "SrLaPt8B2", "space_group": "P6/mmm", "property": "orbital make-up of the electronic states", "method": {"name": "r²SCAN, with Löwdin's projections of the states", "program": "our DFT code", "known_error": "In our tests on 61 crystals, our DFT code and VASP agreed within 0.05 eV on a centre and 1 point on a share nine times in ten, but another choice of orbitals often changes a share by 10 to 60% of itself, and typically moves a centre by 0.1 eV, or by 0.3 for an early metal's d and 0.7 for a metal's p."}, "notes": ["Our DFT code projects the states on free atoms' orbitals, made orthogonal by Löwdin's method, and our own script averages over energy, so counts and shares are approximate.", "A shell's centre is the mean energy of the middle 80% of its filled states, over all its element's atoms, and its marks are the means around their 10% and 90% points. Its count includes its share of the bonds, so a formally empty shell has one too.", "Energies are from the Fermi level, and states are counted down to −12 eV, or −17 for La 5d and B 2p. A shell may have gaps between its marks, so its centre is a mean and needn't be a level. Weight in a distant band can pull a mark far out, and the centre too.", "Densities of states are of both spins, and are converged to about 5%, except beside narrow peaks and in dips. Those at the Fermi level are averaged over about 0.1 eV, so beside a steep edge they take in its tail.", "The rest of the states lies in shells that aren't named, such as most elements' outer s, or in no orbital, as between the atoms. Most metals' empty p shells aren't projected on, so their neighbours' counts and shares take in part of that weight.", "The empty d shell of Sr is projected on for the shares, and not for the counts.", "The d shells of Sr and La are wide enough to take in part of the neighbours' states, so their weight in the filled states and at the Fermi level can be too high.", "The f shell of La is empty in the free atom, so its count is mixed in from other states, and its weight in the filled states and at the Fermi level depends much on the projection.", "These states are calculated without spin–orbit coupling, which would split Pt 5d."], "values": {"filled_shells": {"La 5d": {"electrons_per_atom": 2.0, "centre_eV": -4.04, "lower_mark_eV": -8.0, "upper_mark_eV": -1.3}, "La 4f": {"electrons_per_atom": 0.2, "centre_eV": -3.03, "lower_mark_eV": -5.8, "upper_mark_eV": -1.0}, "Pt 5d": {"electrons_per_atom": 9.0, "centre_eV": -3.41, "lower_mark_eV": -6.1, "upper_mark_eV": -1.0}, "B 2p": {"electrons_per_atom": 2.5, "centre_eV": -5.23, "lower_mark_eV": -7.7, "upper_mark_eV": -1.2}}, "states_at_the_fermi_level_per_eV_per_atom": 0.31, "mean_states_per_eV_per_atom_in_ranges_from_the_fermi_level": {"−1.5 to 0 eV": 0.79, "−0.3 to 0 eV": 0.44, "0 to 0.3 eV": 0.27, "0 to 1.5 eV": 0.34}, "shares_at_the_fermi_level_percent": {"Pt 5d": 60, "B 2p": 9, "La 5d": 5, "Sr 4d": 4, "La 4f": 1, "the rest": 22}, "states_at_the_fermi_level_per_eV_per_atom_of_its_element": {"Sr 4d": 0.14, "La 5d": 0.2, "La 4f": 0.027, "Pt 5d": 0.28, "B 2p": 0.16}}, "structure": {"cell": {"a": 5.532, "c": 7.603}, "sites": [["Sr", "1a", 0, 0, 0], ["La", "1b", 0, 0, 0.5], ["Pt", "2c", "1/3", "2/3", 0], ["Pt", "6i", 0.5, 0, 0.3007], ["B", "2d", "1/3", "2/3", 0.5]], "relaxed_in": "r²SCAN", "starting_structure": "a calculated one from the Open Quantum Materials Database"}, "ground_state": {"method": "r²SCAN", "program": "our DFT code", "energy_above_hull_meV_per_atom": 42, "magnetic_order": "none"}, "notes_on_the_results": {"notes": ["Within 1.5 eV of the Fermi level the density of states, per eV and atom and averaged over about 0.1 eV, is highest (1.16) at −0.85 eV. It stays above half of that from −1.28 to −0.28 eV. Within 1.5 eV of the Fermi level it is lowest (0.26) at +1.35 eV.", "The remaining notes are on the crystal's structure and ground state.", "The crystal lies 42 meV per atom above another structure of this formula, one from OQMD in space group P6/mmm too but with its atoms arranged differently."]}, "run_times": {"this_property": ["Our DFT code, r²SCAN single point with density of states, 2 runs (12 atoms, 320 k-points, 1,764-point k-mesh for the density of states): 15 to 24 s each on 16 vCPUs (Intel Xeon).", "Of these, the runs added for the analysis of the shells (methods run: r²SCAN) used 4.0 vCPU-minutes.", "Of these, the runs added for the analysis of the Fermi level (methods run: r²SCAN) used 6.4 vCPU-minutes.", "A calculation may also rest on runs that weren't added for it."]}}